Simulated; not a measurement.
{"formula": "Cs3B6H12Se4Br", "space_group": "P6_3mc", "property": "electric field gradients and quadrupole couplings", "method": {"name": "r²SCAN", "program": "dft", "known_error": "In our tests on 74 crystals, 83 quadrupole couplings of various elements lay typically 10% from the measured ones, and within 25% four times in five, though small ones can be far off."}, "notes": ["The gradients are for atoms at rest. Vzz is the tensor's principal value of largest size. A coupling is the size of eQVzz/h, for the isotope's tabulated quadrupole moment Q (Stone, IAEA, INDC(NDS)-0833, 2021). A site's number counts its element's sites in the structure's order.", "Our tests had no ²H.", "The remaining notes are on the crystal's structure and ground state.", "The gap in r²SCAN is typically 20 to 30% too narrow, by our tests."], "caution": "Some of these results are doubtful; see the notes after them.", "structure": {"cell": {"a": 10.721, "c": 8.887}, "sites": [["Cs", "6c", 0.1558, 0.8442, 0], ["B", "6c", 0.2308, 0.7692, 0.3657], ["B", "6c", 0.4363, 0.5637, 0.6689], ["H", "6c", 0.4338, 0.5662, 0.8046], ["H", "6c", 0.4963, 0.5037, 0.6174], ["H", "12d", 0.1076, 0.4044, 0.3236], ["Se", "2b", "1/3", "2/3", 0.2765], ["Se", "6c", 0.2258, 0.7742, 0.5969], ["Br", "2a", 0, 0, 0.254]], "relaxed_in": "r²SCAN", "starting_structure": "a calculated one from the Materials Project"}, "values": {"sites": {"Cs": {"Vzz_1e21_V_per_m2": 3.55, "asymmetry": 0.89, "isotope": "133Cs", "quadrupole_coupling_size_MHz": 0.294, "highest_NQR_line_MHz": 0.058}, "B1": {"Vzz_1e21_V_per_m2": -1.83, "asymmetry": 0.77, "isotope": "11B", "quadrupole_coupling_size_MHz": 1.8, "highest_NQR_line_MHz": 0.983}, "B2": {"Vzz_1e21_V_per_m2": -1.8, "asymmetry": 0.79, "isotope": "11B", "quadrupole_coupling_size_MHz": 1.76, "highest_NQR_line_MHz": 0.969}, "H1": {"Vzz_1e21_V_per_m2": 1.92, "asymmetry": 0.07, "isotope": "2H", "quadrupole_coupling_size_MHz": 0.133, "highest_NQR_line_MHz": 0.102}, "H2": {"Vzz_1e21_V_per_m2": 1.93, "asymmetry": 0.07, "isotope": "2H", "quadrupole_coupling_size_MHz": 0.133, "highest_NQR_line_MHz": 0.102}, "H3": {"Vzz_1e21_V_per_m2": 1.91, "asymmetry": 0.07, "isotope": "2H", "quadrupole_coupling_size_MHz": 0.132, "highest_NQR_line_MHz": 0.101}, "Se1": {"Vzz_1e21_V_per_m2": -17.8, "asymmetry": 0.0}, "Se2": {"Vzz_1e21_V_per_m2": -18.5, "asymmetry": 0.01}, "Br": {"Vzz_1e21_V_per_m2": 0.056, "asymmetry": 0.0, "Vzz_axis": "along c", "isotope": "79Br", "quadrupole_coupling_size_MHz": 0.415, "highest_NQR_line_MHz": 0.207}}}, "ground_state": {"method": "r²SCAN", "program": "dft", "energy_above_hull_meV_per_atom": 0, "magnetic_order": "none"}, "notes_on_the_results": {"notes": ["By Löwdin's projections, Br's p orbital along the axis of Vzz holds 1.81 electrons, and the two across it 1.82 each on average. These counts move charge from anions to cations, so they compare only between sites with like neighbours, and to about 0.03 electron. In our tests an imbalance of under 0.2 electron followed the gradient poorly.", "Where the asymmetry is near 1, Vzz's sign and axis say little."]}, "run_times": {"this_property": ["r²SCAN single point with electric field gradients (52 atoms, 80 k-points): 22 s on 16 vCPUs (AMD EPYC).", "r²SCAN single point (52 atoms, 80 k-points): 40 s on 16 vCPUs (AMD EPYC).", "Together these used 17 vCPU-minutes."]}}